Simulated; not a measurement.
{"formula": "NaGeP", "space_group": "R3m", "property": "effective masses", "method": {"name": "r²SCAN+rVV10 without spin–orbit coupling or phonons, as the bare bands' conductivity masses, averaged over each edge's carriers at 300 K", "program": "The DFT code and BoltzTraP2 26.3.1", "known_error": "In our tests against HSE06 with spin–orbit coupling, r²SCAN's mean masses were 8% off for the electrons of 12 semiconductors and 13% off for the holes of nine, which were mostly too light."}, "notes": ["A carrier's mass is the harmonic mean over directions.", "The distance to the next band is the least at one k-point, among the states within 0.1 eV of the edge.", "Coordinates of k are in the reciprocal axes of the conventional cell."], "caution": "The crystal's structure or ground state is in some doubt; see the notes after the results.", "structure": {"cell": {"a": 3.626, "c": 16.899}, "sites": [["Na", "3a", 0, 0, 0], ["Ge", "3a", 0, 0, 0.1955], ["P", "3a", 0, 0, 0.7929]], "relaxed_in": "r²SCAN+rVV10", "starting_structure": "a calculated one from the Alexandria database"}, "values": {"electron_mass_mₑ": 0.29, "electron_masses_by_direction_mₑ": {"in the ab plane": 0.23, "along c": 0.6}, "electron_density_of_states_mass_mₑ": 1.1, "effective_density_of_conduction_states_at_300_K_per_cm3": 2.8e+19, "conduction_bottom_at": "near k = (0.38, 0, 0.27)", "distance_to_the_next_conduction_band_eV": 1.28, "hole_mass_mₑ": 0.45, "hole_masses_by_direction_mₑ": {"in the ab plane": 3.9, "along c": 0.16}, "hole_density_of_states_mass_mₑ": 3.3, "effective_density_of_valence_states_at_300_K_per_cm3": 1.5e+20, "valence_top_at": "near k = (0.08, 0.08, 1.5)", "distance_to_the_next_valence_band_eV": 0.62}, "ground_state": {"method": "r²SCAN+rVV10", "program": "dft", "energy_above_hull_meV_per_atom": 0, "magnetic_order": "none"}, "notes_on_the_results": {"notes": ["The remaining notes are on the crystal's structure and ground state.", "At its size, the gap in r²SCAN+rVV10 is typically 20 to 40% too narrow, by our tests, and can be under half the real one."]}, "run_times": {"this_property": ["r²SCAN+rVV10 single point with band energies, 6 runs (3 atoms, 432 k-points): from 4 s (bands at 2 k-points) to 9 s (bands at 320 k-points) on 4 vCPUs, summing to 45 s.", "BoltzTraP2, band interpolation and Boltzmann transport (3 atoms, 2 bands, 596 irreducible k-points): 12 s on 4 vCPUs (AMD EPYC).", "Together these used 3.8 vCPU-minutes."]}}